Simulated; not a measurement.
{"formula": "Y2Ti2O7", "space_group": "P2_1", "property": "spontaneous polarisation and its reversal", "method": {"name": "r²SCAN, by the Berry phase along a path from a relaxed non-polar structure, at 0 K", "program": "The DFT code, with our own scripts for that structure, the path, the branch and the barrier", "known_error": "In our tests on 22 ferroelectric phases, the polarisation at 0 K was typically 28% from the one measured at finite temperature and usually too high, by half or more in all five with barriers under 5 meV per atom. At worst it was 6.6 times the measured one in SrBi₂Ta₂O₉ and 3.5 times in Sn₂P₂S₆, or 1.9 and 2.3 times other published values, which we took up only after seeing those misses. No measurement tests the barrier or the field."}, "notes": ["The polarisation is the change from the reference, a non-polar structure halfway to the reversed crystal, on the one branch that the Berry phase follows over 8 points of a path from there to the crystal, which are interpolated and not relaxed. It is the charge that this route carries, and one that moves other atoms, or turns whole molecules, can give another size or the opposite sign.", "The reference was relaxed with its symmetry held, and is given with its own axes, origin and order of sites.", "The ideal field comes from the path's steepest slope of the energy against the polarisation, with the whole crystal turning over at once. Real crystals switch at far lower fields, by moving the walls between domains, if they don't break down first.", "Of six far references that were found, DFT was given only the one that a learned potential, PET-OMat, chose after relaxing each itself. No value here is the potential's.", "References were sought only in the crystal's primitive cell. An antipolar order that needs a larger cell wasn't tried, and could lie far lower, even below the crystal.", "The remaining notes are on the crystal's structure and ground state.", "In a wide-gap oxide of Ti, V, Nb, Ta, Mo or W, the gap in r²SCAN is typically 0 to 15% below the measured edge of absorption, by our tests."], "caution": "Some of these results are doubtful; see the notes after them.", "structure": {"cell": {"a": 7.47, "b": 5.316, "c": 13.088, "beta": 98.33}, "sites": [["Y", "2a", 0.1422, 0, 0.0639], ["Y", "2a", 0.234, 0.4111, 0.4242], ["Y", "2a", 0.2849, 0.8878, 0.6322], ["Y", "2a", 0.3542, 0.4229, 0.8859], ["Ti", "2a", 0.0305, 0.4087, 0.6228], ["Ti", "2a", 0.0709, 0.9265, 0.8209], ["Ti", "2a", 0.4102, 0.4366, 0.1727], ["Ti", "2a", 0.4693, 0.9081, 0.3733], ["O", "2a", 0.0095, 0.075, 0.6793], ["O", "2a", 0.0579, 0.6796, 0.5252], ["O", "2a", 0.0737, 0.2043, 0.9072], ["O", "2a", 0.1276, 0.5949, 0.7327], ["O", "2a", 0.139, 0.7096, 0.931], ["O", "2a", 0.1722, 0.3157, 0.1852], ["O", "2a", 0.2214, 0.9871, 0.3841], ["O", "2a", 0.2727, 0.2949, 0.5914], ["O", "2a", 0.3265, 0.0185, 0.8047], ["O", "2a", 0.366, 0.737, 0.1171], ["O", "2a", 0.4129, 0.2314, 0.0537], ["O", "2a", 0.4224, 0.5728, 0.3222], ["O", "2a", 0.4557, 0.6767, 0.5271], ["O", "2a", 0.487, 0.5959, 0.7357]], "relaxed_in": "r²SCAN", "starting_structure": "a guess, made by putting other elements into another crystal's structure, and relaxing or resizing it with learned potentials"}, "values": {"spontaneous_polarisation_μC_per_cm2": 22.3, "switching_barrier_upper_bound_meV_per_atom": 37.1, "polar_well_depth_upper_bound_meV_per_atom": 28.3, "ideal_switching_field_upper_bound_MV_per_cm": 76.1, "its_components_along_the_axes_μC_per_cm2": {"b": 22.3}, "quanta_between_branches_μC_per_cm2": {"b": 16.6}, "shifts_along_the_polarisation_Å": {"Y1": 0.29, "Y2": 0.03, "Y3": -0.11, "Y4": 0.29, "Ti1": 0.02, "Ti2": 0.06, "Ti3": 0.21, "Ti4": 0.0, "O1": -0.75, "O2": 0.24, "O3": 0.34, "O4": -0.73, "O5": 0.35, "O6": 0.11, "O7": -0.02, "O8": -0.15, "O9": 0.0, "O10": 0.36, "O11": 0.31, "O12": -0.04, "O13": -0.02, "O14": -0.01}, "reference_band_gap_eV": 3.49, "reference_energy_above_the_crystal_meV_per_atom": 28.3, "reference_structure": {"space_group": "P2_1/c", "cell": {"a": 12.803, "b": 5.393, "c": 7.515, "beta": 97.73}, "sites": [["Y", "4e", 0.0898, 0.2111, 0.3854], ["Y", "4e", 0.3974, 0.7481, 0.9686], ["Ti", "4e", 0.1794, 0.7405, 0.1663], ["Ti", "4e", 0.3811, 0.2487, 0.7334], ["O", "4e", 0.0647, 0.5156, 0.1682], ["O", "4e", 0.099, 0.0135, 0.1134], ["O", "4e", 0.1989, 0.639, 0.9326], ["O", "4e", 0.2705, 0.0588, 0.7735], ["O", "4e", 0.3199, 0.5754, 0.6831], ["O", "4e", 0.4089, 0.1663, 0.4863], ["O", "4e", 0.4809, 0.5231, 0.2893]]}}, "ground_state": {"method": "r²SCAN", "program": "dft", "energy_above_hull_meV_per_atom": 0, "magnetic_order": "none"}, "notes_on_the_results": {"notes": ["The shifts of the crystal's sites run from the reference to the crystal, and are measured from the mean of the O atoms. The largest shift in any direction is 1.06 Å, of O.", "The path has a hump, 54% of the way from the crystal to the reference. It may be far smaller or absent on a better path, and another route could be easier. Without the hump, the barrier would be the reference's own height.", "The path has a gap at every point that was calculated.", "Another reference, in space group P2_1/m, lies 124 meV per atom above the crystal. Its unrelaxed path's barrier is 124 meV per atom. It gives the same polarisation.", "Another reference, in space group P2_1/m, lies 229 meV per atom above the crystal. Its unrelaxed path's barrier is 229 meV per atom. By that route the polarisation would be 43.9 μC/cm² along −b, since other atoms end in other places, and so more or less charge is carried across the crystal.", "The search went on to far references, which take a large shear, or a shift of over 1.2 Å for some atom or 0.56 Å as a root mean square. Their paths' values are printed only for comparison, since a real crystal may well not switch by so long a route.", "A far one, in space group P2_12_12, lies 62.1 meV per atom above the crystal. Its unrelaxed path's barrier is 122 meV per atom, and it carries 22.3 μC/cm²."]}, "run_times": {"this_property": ["r²SCAN relaxation, 6 runs (44 atoms): from 9 s (16 k-points, 2 steps) to 1.7 min (18 k-points, 14 steps) on 16 vCPUs (Intel Xeon), summing to 5.5 min.", "r²SCAN single point, 5 runs (44 atoms): from 26 s to 40 s (both of those: 80 k-points) on 16 vCPUs (Intel Xeon), summing to 2.7 min.", "r²SCAN single point with band energies, 10 runs (44 atoms): from 11 s (18 k-points, bands at 5 k-points) to 64 s (16 k-points, bands at 59 k-points) on 16 vCPUs, summing to 5.6 min.", "r²SCAN single point with Berry-phase polarisation, 32 runs (44 atoms, 40 k-points): 10 to 51 s each on 16 vCPUs, summing to 16 min.", "The learned potential PET-OMat, screening of polarisation-switching paths (44 atoms, 6 paths): 2.0 min on 4 vCPUs (AMD EPYC).", "Together these used 8.0 vCPU-hours."]}}